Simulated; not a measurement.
{"formula": "Sr3Bi2", "space_group": "I-42d", "property": "orbital make-up of the electronic states", "method": {"name": "r²SCAN+rVV10, with Löwdin's projections of the states", "program": "our DFT code", "known_error": "In our tests on 61 crystals, our DFT code and VASP agreed within 0.05 eV on a centre and 1 point on a share nine times in ten, but another choice of orbitals often changes a share by 10 to 60% of itself, and typically moves a centre by 0.1 eV, or by 0.3 for an early metal's d and 0.7 for a metal's p."}, "notes": ["Our DFT code projects the states on free atoms' orbitals, made orthogonal by Löwdin's method, and our own script averages over energy, so counts and shares are approximate.", "A shell's centre is the mean energy of the middle 80% of its filled states, over all its element's atoms, and its marks are the means around their 10% and 90% points. Its count includes its share of the bonds, so a formally empty shell has one too.", "Energies are from the valence-band top, and states are counted down to −17 eV. A shell may have gaps between its marks, so its centre is a mean and needn't be a level. Weight in a distant band can pull a mark far out, and the centre too.", "The shares of the highest filled and the lowest empty state are means over any states that are degenerate with them. Those within 0.3 eV can differ, since a flatter band nearby can outweigh that state.", "The rest of the states lies in shells that aren't named, such as most elements' outer s, or in no orbital, as between the atoms. Most metals' empty p shells aren't projected on, so their neighbours' counts and shares take in part of that weight.", "The empty d shell of Sr is projected on for the shares, and not for the counts.", "The d shell of Sr is wide enough to take in part of the neighbours' states, so its weight in the filled states can be too high.", "These states are calculated without spin–orbit coupling, which would split Bi 6p, and could mix or swap the make-up of the band edges.", "The remaining notes are on the crystal's structure and ground state.", "Without spin–orbit coupling, the gap in r²SCAN+rVV10 of a compound of Pb, Bi or Po can be far wider than the real one, as it is in PbTe and Bi₂Te₃."], "caution": "The crystal's structure or ground state is in some doubt; see the notes after the results.", "values": {"filled_shells": {"Bi 6s": {"electrons_per_atom": 1.8, "centre_eV": -9.84, "lower_mark_eV": -10.1, "upper_mark_eV": -9.6}, "Bi 6p": {"electrons_per_atom": 4.9, "centre_eV": -1.28, "lower_mark_eV": -2.4, "upper_mark_eV": -0.5}}, "shares_within_0.3_eV_of_the_valence_band_top_percent": {"Bi 6p": 71, "Sr 4d": 25, "the rest": 3}, "shares_within_0.3_eV_of_the_conduction_band_bottom_percent": {"Sr 4d": 52, "Bi 6p": 20, "Bi 6s": 4, "the rest": 25}, "shares_of_the_highest_filled_state_percent": {"Bi 6p": 77, "Sr 4d": 19, "the rest": 4}, "shares_of_the_lowest_empty_state_percent": {"Sr 4d": 46, "Bi 6s": 9, "Bi 6p": 5, "the rest": 39}}, "structure": {"cell": {"a": 10.176, "c": 30.449}, "sites": [["Sr", "16e", 0.0673, 0.1826, 0.0663], ["Sr", "16e", 0.0719, 0.188, 0.3917], ["Sr", "16e", 0.082, 0.1596, 0.7324], ["Bi", "8c", 0, 0, 0.1642], ["Bi", "8d", 0.3794, 0.25, 0.125], ["Bi", "16e", 0.1454, 0.2417, 0.2879]], "relaxed_in": "r²SCAN+rVV10", "starting_structure": "a guess, made by putting other elements into another crystal's structure, and relaxing or resizing it with learned potentials"}, "ground_state": {"method": "r²SCAN+rVV10", "program": "our DFT code", "energy_above_hull_meV_per_atom": 16, "magnetic_order": "none"}, "notes_on_the_results": {"notes": ["The remaining notes are on the crystal's structure and ground state.", "The crystal lies 16 meV per atom above another structure of this formula, one built by analogy with a form of Sr₃Pt₂, in space group R-3."]}, "run_times": {"this_property": ["Our DFT code, r²SCAN+rVV10 single point with density of states, 2 runs (40 atoms, 4×4×4 k-mesh, 6×6×6 k-mesh for the density of states): 15 to 18 min each on 16 vCPUs (Intel Xeon).", "Of these, the runs added for the analysis of the shells (methods run: r²SCAN+rVV10) used 3.9 vCPU-hours.", "Of these, the runs added for the analysis of the band edges (methods run: r²SCAN+rVV10) used 4.9 vCPU-hours.", "A calculation may also rest on runs that weren't added for it."]}}